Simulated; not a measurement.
{"formula": "NaIO4", "space_group": "I4_1/a", "property": "relaxed structure and ground state", "method": {"name": "PBE0", "program": "dft", "in_general": "The crystal is relaxed with density functional theory in a plane-wave PAW code, using PBE0, a hybrid functional with a quarter of exact exchange, with spin. DFT starts from a learned potential's guess (PET-MAD or PET-OMat) where that lies near the starting structure, and from the starting structure too where the guess goes far. A few collinear magnetic orders are tried wherever a moment survives, and the relaxation keeps the starting symmetry unless such an order lowers it. All this is at 0 K, for perfectly ordered crystals, without zero-point energy, spin–orbit coupling, a Hubbard U or long-range dispersion forces. Here r²SCAN relaxes each crystal first and searches its magnetic orders. PBE0 then relaxes it again on a coarser k-mesh, and its energy is corrected to the usual mesh by the change that r²SCAN shows between the two. In HSE06, where we tested it, that leaves an error of about 2 meV per atom in an insulator, and up to 20 in a metal. Where both functionals give a crystal no moments and a gap of over 0.15 eV, and r²SCAN shows that the coarser mesh displaces its structure, that is corrected in the same way."}, "structure": {"origin_choice": 2, "cell": {"a": 5.374, "c": 11.96}, "sites": [["Na", "4a", 0, 0.25, 0.125], ["I", "4b", 0, 0.25, 0.625], ["O", "16f", 0.1489, 0.018, 0.7054]], "relaxed_in": "PBE0", "starting_structure": "a measured one from the Crystallography Open Database", "before_relaxation": {"space_group": "I4_1/a", "origin_choice": 2, "cell": {"a": 5.337, "c": 11.947}, "sites": [["Na", "4a", 0, 0.25, 0.125], ["I", "4b", 0, 0.25, 0.625], ["O", "16f", 0.1501, 0.0159, 0.7056]]}}, "values": {"volume_Å3_per_atom": 14.39, "density_g_per_cm3": 4.11, "formation_energy_eV_per_atom": -0.554, "band_gap_eV": 4.85, "least_direct_gap_eV": 4.88, "magnetic_order": "none"}, "measured": ["Measured at an unlisted temperature: a = 5.337 Å and c = 11.947 Å (Kálmán and Cruickshank, Acta Crystallographica B 26, 1782, 1970; COD 2106357). The relaxed volume is 1.5% larger. In the measured cell, the relaxed fractional coordinates put every atom within 0.02 Å of its measured place."], "notes_on_the_results": {"notes": ["Relaxed NaIO₄: space group I4_1/a, 12 atoms in the primitive cell, 14.39 Å³ per atom, 4.11 g/cm³", "Neighbours: Na has 8 O (4 at 2.56 and 4 at 2.61 Å) [NaO₈ triangular dodecahedron]. I has 4 O at 1.77 Å [IO₄ tetrahedron, angles 107 to 114°]. O has 1 I at 1.77 Å and 2 Na at 2.56 and 2.61 Å.", "Formation energy: −0.554 eV per atom, from bcc Na (space group Im-3m), solid I₂ (space group Cmce) and O₂ molecules.", "Magnetism: no moments.", "r²SCAN had relaxed the crystal to 13.94 Å³ per atom.", "Band gap (PBE0): 4.85 eV, indirect, from the zone-boundary point k = (0, 0, 1) to Γ. The least direct gap is 4.88 eV, at Γ. On this structure r²SCAN's gap is 2.84 eV, from a point near k = (0.09, 0.21, 0.11) to Γ, and its least direct gap is 2.87 eV. Here k is in the reciprocal axes of the conventional cell."]}, "run_times": {"this_calculation": ["r²SCAN single point, 4 runs (12 atoms): from 3 s (32 k-points) to 16 s (75 k-points, spin-polarised) on 4 vCPUs, summing to 31 s.", "r²SCAN relaxation (12 atoms, 75 k-points, 6 steps): 24 s on 4 vCPUs (Intel Xeon).", "PBE0 relaxation (12 atoms, 32 k-points, 5 steps): 49 s on 16 vCPUs (AMD EPYC).", "r²SCAN single point with band energies, 2 runs (12 atoms, 75 k-points): 6 s (bands at 50 k-points) and 6 s (bands at 21 k-points) on 4 vCPUs.", "PBE0 single point with band energies (12 atoms, 75 k-points, bands at 2 k-points): 37 s on 16 vCPUs (AMD EPYC).", "Together these used 27 vCPU-minutes."]}}